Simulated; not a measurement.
{"formula": "CaCu2GeSi", "space_group": "I4mm", "property": "relaxed structure and formation energy", "method": {"name": "r²SCAN", "program": "dft", "known_error": "On alloys and other crystals with few anions or none in our tests, it missed measured formation enthalpies by 0.05 eV per atom and volumes by 1.5% on average. Its competing phases and elements may have used one too. Put on one zero, their energies agreed within 0.13 meV per atom in nine of ten, but about one magnetic run in fifty ended in another state."}, "notes": ["A learned potential took the relaxation's first steps, and DFT finished it. No distortion of lower symmetry was looked for, except any that an order of spins or orbitals brings, so the crystal may be unstable against one.", "The hull is built from a list of measured and predicted phases of these elements, in the same method. Most of those were relaxed by a learned potential and then loosely by DFT, which in a few left the potential's cell as it was.", "In our tests the cohesive energies of 22 transition metals missed by 0.4 eV per atom on average, and a compound carries its elements' errors in proportion.", "The states at the Fermi level are averaged over about 0.1 eV.", "The formation energy is relative to fcc Ca, fcc Cu, diamond Ge and diamond Si.", "Our list of phases has no other structure of this formula, so none was compared."], "structure": {"cell": {"a": 4.072, "c": 10.021}, "sites": [["Ca", "2a", 0, 0, 0], ["Cu", "4b", 0, 0.5, 0.2455], ["Ge", "2a", 0, 0, 0.3816], ["Si", "2a", 0, 0, 0.6237]], "relaxed_in": "r²SCAN", "before_relaxation": {"source": "a calculated one from the Open Quantum Materials Database", "space_group": "I4mm", "cell": {"a": 4.096, "c": 10.077}, "sites": [["Ca", "2a", 0, 0, 0], ["Cu", "4b", 0, 0.5, 0.2452], ["Ge", "2a", 0, 0, 0.382], ["Si", "2a", 0, 0, 0.6226]]}}, "values": {"formation_energy_eV_per_atom": -0.422, "energy_above_hull_meV_per_atom": 1, "cohesive_energy_eV_per_atom": 4.11, "band_gap_eV": 0.0, "states_at_fermi_level_per_eV_per_atom": 0.29, "unenhanced_sommerfeld_coefficient_mJ_per_K2_per_mol_of_atoms": 0.69, "density_g_per_cm3": 5.35, "volume_Å3_per_atom": 16.62, "magnetic_order": "none", "dimensions_of_bonding": 3, "is_polar": true, "nearest_neighbours_Å": {"Cu–Si": 2.37, "Ge–Si": 2.43, "Ca–Ge": 3.11}, "neighbours": {"Ca": "4 Ge at 3.11 Å, 4 Si at 3.13 Å and 8 Cu (4 at 3.19 and 4 at 3.26 Å)", "Cu": "2 Si at 2.37 Å, 2 Ge at 2.45 Å, 4 Cu at 2.88 Å and 4 Ca (2 at 3.19 and 2 at 3.26 Å)", "Ge": "1 Si at 2.43 Å, 4 Cu at 2.45 Å and 4 Ca at 3.11 Å", "Si": "4 Cu at 2.37 Å, 1 Ge at 2.43 Å and 4 Ca at 3.13 Å"}, "lowest_mixture_of_other_formulas": [{"formula": "CaCu2Ge2", "space_group": "I4/mmm", "share_of_atoms": 0.5, "formation_energy_eV_per_atom": -0.414, "structure_is_from": "the Materials Project"}, {"formula": "CaCu2Si2", "space_group": "I4/mmm", "share_of_atoms": 0.5, "formation_energy_eV_per_atom": -0.432, "structure_is_from": "the Materials Project"}], "energy_above_that_mixture_meV_per_atom": 1}, "notes_on_the_results": {"notes": ["No lower state came from starting with parallel spins."]}, "run_times": {"relaxation_and_ground_state": ["The learned potential PET-MAD, first guess at the structure, which DFT may not use (5 atoms): 8 s on 4 vCPUs (Intel Xeon).", "r²SCAN single point, 5 runs (5 atoms): from 8 s (400 k-points, light settings) to 14 s (1,125 k-points) on 4 vCPUs (AMD EPYC), summing to 52 s.", "r²SCAN relaxation, 2 runs (5 atoms): 20 s (512 k-points, 6 steps) and 21 s (1,125 k-points, 5 steps) on 4 vCPUs (AMD EPYC).", "r²SCAN single point with band energies (5 atoms, 512 k-points, bands at 284 k-points): 31 s on 4 vCPUs (AMD EPYC).", "Together these used 8.8 vCPU-minutes."]}}